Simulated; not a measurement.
{"material": "P6₃/mmc Be(0001) on Fm-3m NbC(100)", "family": "joints between two conductors", "design": {"substrate": "NbC", "film": "Be", "fit": 1}, "method": "One abrupt interface between two stoichiometric slabs in vacuum, at 0 K, with the film strained to the substrate. Indices are on the axes of each space group's standard setting. Each crystal was relaxed beforehand in r²SCAN+rVV10 in VASP. The learned potential PET-MAD ranked its faces and endings, and with D3 chose the arrangement, and but for magnetic metals and some other magnets set the film's thinning and inner displacements and each slab's far face, which DFT holds as they are. r²SCAN+rVV10 in our DFT code (PAW, 480 eV, dipole correction) relaxed up to 6 Å on each side of the interface, and the same atoms of each slab alone, for up to three pairs of endings. The values are those of the pair with the highest work of separation less the cost of its two cuts, which is the potential's less what the bare slabs gain in DFT.", "check_against_measurements": {"summary": "The works were compared with published values for 30 pairs. The 6 pairs of solid elements, whose values rest on estimated surface energies, were 0.27 J/m² off (root mean square), but the 24 of a metal on a carbide, nitride or boride, mostly measured as liquid drops and then raised by 28% (the median by which the solid metals' calculated surface energies exceed their liquids' measured surface tensions), were 1.3 J/m² too high on average, and their differences hardly beat predicting none (1.15 against 1.26 J/m²). The work functions of 41 faces, nearly all of elements, were 0.31 eV off, and 0.11 eV too low on average. Works between other compounds, and the distance, are unchecked. About a fifth of the library was added after this comparison: most of its magnets, ordered alloys and semimetals, every crystal of over 24 atoms, and those with Pr, Nd or a noble gas.", "properties": {"work of separation": {"bar": "missed, with an error in a change of 1.18 J/m², against a bar of 0.45 and 1.44 for predicting no change", "least_change_taken_as_resolved": "1.45 J/m²"}, "contact potential": {"bar": "missed, with an error in a change of 0.41 eV, against a bar of 0.30 and 0.82 for predicting no change", "least_change_taken_as_resolved": "0.45 eV"}}}, "warnings": ["Nothing tests how far the two crystals would react in time, or whether this interface could be grown. Other faces, endings or oxygen contents can give very different values."], "substrate": {"formula": "NbC", "space_group": "Fm-3m", "lattice_lengths_A": [4.475, 4.475, 4.475], "face": "(100)", "cells_in_the_ending": 1, "outer_planes_before_relaxing": "NbC, NbC at 2.2 Å", "on_the_relaxed_bare_face": "each element's outermost atom lies at a depth of 0.0 Å for C and 0.2 Å for Nb", "bare_work_function_eV": 3.63}, "film": {"formula": "Be", "space_group": "P6_3/mmc", "lattice_lengths_A": [2.261, 2.261, 3.574], "face": "(0001)", "cells_in_the_ending": 1, "outer_planes_before_relaxing": "Be, Be at 1.8 Å", "note": "The lattice lengths are the unstrained crystal's, and the bare levels the strained film's.", "bare_work_function_eV": 5.42}, "fit": "16 cells of Be(0001) on 7 of NbC(100), with [11-20] along [001], in 70.1 Å² and 180 atoms; the film is strained by +0.0% and −1.1% in the plane and +0.1% along its normal", "values": {"work_of_separation_J_per_m2": 2.0, "shortest_distance_across_A": 1.82, "contact_potential_eV": 1.79}, "standard_errors": {}, "definitions": {"work_of_separation_J_per_m2": "The energy to part the interface into two relaxed slabs, with the film still strained.", "shortest_distance_across_A": "The shortest distance between an atom of the substrate and one of the film.", "contact_potential_eV": "The film's work function less the substrate's, on the bare faces that join."}, "search": ["the learned potential PET-MAD, with D3's dispersion, relaxed 32 placings, and has a work of separation of 2.33 J/m² for this one", "NbC ends, before relaxing and in one cell of its face, in NbC, NbC at 2.2 Å", "Be ends, before relaxing and in one cell of its face, in Be, Be at 1.8 Å"], "other_endings": [], "bonding": "shortest distance across 1.82 Å (Be–C, the film's atom first); contacts within 1.17 times their covalent radii and 0.7 Å of both atoms' shortest: Be–C 17.1 per nm² at 1.82–1.95 Å, Be–Nb 10.0 per nm² at 2.45–2.64 Å", "structure": {"cell_A": [[3.164, 3.164, 0.0], [-12.657, 9.493, 0.0], [0.0, 0.0, 35.84]], "symbols": "Nb C Nb C Nb C Nb C Nb C Nb C Nb C Nb C Nb C Nb C Nb C Nb C Nb C Nb C Nb C Nb C Nb C Nb C Nb C Nb C Nb C Nb C Nb C Nb C Nb C Nb C Nb C Nb C Nb C Nb C Nb C Nb C Nb C Nb C Nb C Nb C Nb C Nb C Nb C Nb C Nb C Nb C Be Be Be Be Be Be Be Be Be Be Be Be Be Be Be Be Be Be Be Be Be Be Be Be Be Be Be Be Be Be Be Be Be Be Be Be Be Be Be Be Be Be Be Be Be Be Be Be Be Be Be Be Be Be Be Be Be Be Be Be Be Be Be Be Be Be Be Be Be Be Be Be Be Be Be Be Be Be Be Be Be Be Be Be Be Be Be Be Be Be Be Be Be Be Be Be", "substrate_atoms": 84, "positions_from_the_learned_potential_A": [[-7.91, 11.08, 6.98], [-9.49, 9.49, 6.76], [-9.49, 9.49, 9.1], [-7.91, 11.07, 9.04], [-7.91, 11.08, 11.29], [-9.49, 9.49, 11.29], [-9.49, 9.5, 13.55], [-7.91, 11.08, 13.56], [-7.89, 11.06, 15.82], [-9.49, 9.5, 15.72], [-9.48, 9.5, 17.83], [-7.92, 11.09, 18.22], [-4.74, 7.91, 6.98], [-6.32, 6.33, 6.76], [-6.33, 6.33, 9.1], [-4.74, 7.91, 9.04], [-4.75, 7.91, 11.29], [-6.33, 6.33, 11.29], [-6.31, 6.32, 13.57], [-4.75, 7.92, 13.57], [-4.76, 7.92, 15.73], [-6.32, 6.32, 15.75], [-6.31, 6.31, 17.9], [-4.63, 7.8, 18.68], [-7.91, 7.91, 6.98], [-6.32, 9.49, 6.76], [-6.33, 9.49, 9.1], [-7.91, 7.91, 9.04], [-7.91, 7.91, 11.29], [-6.33, 9.49, 11.29], [-6.34, 9.52, 13.59], [-7.9, 7.91, 13.51], [-7.88, 7.89, 15.77], [-6.32, 9.49, 15.83], [-6.33, 9.51, 18.07], [-7.9, 7.91, 17.92], [-1.58, 4.75, 6.98], [-3.16, 3.16, 6.76], [-3.16, 3.16, 9.1], [-1.58, 4.75, 9.04], [-1.58, 4.75, 11.29], [-3.16, 3.16, 11.29], [-3.18, 3.19, 13.58], [-1.57, 4.74, 13.56], [-1.58, 4.74, 15.73], [-3.16, 3.16, 15.76], [-3.16, 3.17, 17.91], [-1.6, 4.77, 18.69], [-4.74, 4.75, 6.98], [-3.16, 6.33, 6.76], [-3.16, 6.33, 9.1], [-4.74, 4.75, 9.04], [-4.75, 4.75, 11.29], [-3.16, 6.33, 11.29], [-3.15, 6.34, 13.58], [-4.74, 4.76, 13.55], [-4.73, 4.74, 15.84], [-3.17, 6.33, 15.78], [-3.12, 6.3, 17.94], [-4.74, 4.75, 18.15], [-11.07, 11.08, 6.98], [-12.65, 9.49, 6.76], [-12.66, 9.49, 9.1], [-11.07, 11.07, 9.04], [1.58, 1.58, 11.29], [-12.66, 9.49, 11.29], [-12.64, 9.49, 13.59], [-11.06, 11.07, 13.53], [1.56, 1.62, 15.8], [-12.65, 9.49, 15.79], [-0.01, 0.02, 17.97], [1.58, 1.59, 18.01], [-1.58, 1.58, 6.98], [0.0, 3.16, 6.76], [0.0, 3.16, 9.1], [-1.58, 1.58, 9.04], [-1.58, 1.58, 11.29], [0.0, 3.16, 11.29], [0.03, 3.15, 13.58], [-1.57, 1.59, 13.57], [-1.59, 1.59, 15.77], [-0.01, 3.18, 15.76], [-0.02, 3.19, 17.92], [-1.62, 1.62, 18.63], [-9.5, 11.08, 29.08], [-10.76, 10.76, 27.25], [-9.5, 11.08, 25.46], [-10.77, 10.76, 23.67], [-9.52, 11.07, 21.94], [-10.78, 10.78, 19.79], [-7.33, 10.49, 29.08], [-8.59, 10.16, 27.25], [-7.32, 10.49, 25.46], [-8.59, 10.16, 23.7], [-7.38, 10.54, 21.95], [-8.55, 10.2, 20.06], [-11.09, 9.5, 29.08], [-9.18, 12.34, 27.25], [-11.08, 9.5, 25.46], [-9.18, 12.34, 23.72], [-11.07, 9.52, 21.94], [-9.19, 12.36, 20.39], [-8.91, 8.91, 29.08], [-10.17, 8.58, 27.25], [-8.91, 8.9, 25.46], [-10.17, 8.59, 23.7], [-8.89, 8.88, 21.88], [-10.2, 8.55, 20.04], [-6.73, 8.31, 29.08], [-7.99, 7.99, 27.25], [-6.73, 8.31, 25.46], [-7.99, 7.99, 23.68], [-6.74, 8.3, 21.96], [-8.01, 8.01, 19.71], [-4.56, 7.72, 29.08], [-5.82, 7.39, 27.25], [-4.56, 7.72, 25.46], [-5.81, 7.39, 23.69], [-4.58, 7.75, 21.93], [-5.86, 7.52, 20.07], [-2.38, 7.13, 29.08], [-3.64, 6.8, 27.25], [-2.38, 7.12, 25.46], [-3.63, 6.8, 23.68], [-2.37, 7.12, 21.84], [-3.75, 6.92, 20.2], [-8.32, 6.73, 29.08], [-6.41, 9.57, 27.25], [-8.31, 6.73, 25.46], [-6.41, 9.57, 23.72], [-8.3, 6.74, 21.96], [-6.46, 9.63, 20.44], [-6.14, 6.14, 29.08], [-7.4, 5.81, 27.25], [-6.14, 6.13, 25.46], [-7.39, 5.81, 23.69], [-6.12, 6.12, 21.84], [-7.52, 5.86, 20.07], [-3.97, 5.54, 29.08], [-5.22, 5.22, 27.25], [-3.96, 5.54, 25.46], [-5.22, 5.22, 23.65], [-3.96, 5.53, 21.84], [-5.14, 5.15, 19.91], [-1.79, 4.95, 29.08], [-3.05, 4.63, 27.25], [-1.79, 4.95, 25.46], [-3.05, 4.63, 23.67], [-1.78, 4.94, 21.91], [-2.97, 4.63, 20.02], [0.39, 4.36, 29.08], [-0.87, 4.03, 27.25], [0.39, 4.35, 25.46], [-0.88, 4.04, 23.69], [0.39, 4.36, 21.93], [-0.84, 4.01, 20.2], [-3.37, 3.37, 29.08], [-1.47, 6.21, 27.25], [-3.37, 3.37, 25.46], [-1.46, 6.21, 23.67], [-3.36, 3.36, 21.87], [-1.46, 6.14, 20.02], [-1.2, 2.77, 29.08], [-2.45, 2.45, 27.25], [-1.19, 2.77, 25.46], [-2.46, 2.46, 23.69], [-1.19, 2.77, 21.93], [-2.37, 2.38, 20.17], [0.98, 2.18, 29.08], [-0.28, 1.86, 27.25], [0.98, 2.18, 25.46], [-0.28, 1.86, 23.69], [1.0, 2.16, 21.85], [-0.3, 1.81, 20.05], [-0.6, 0.6, 29.08], [1.3, 3.44, 27.25], [-0.6, 0.6, 25.46], [1.3, 3.44, 23.69], [-0.63, 0.63, 21.96], [1.35, 3.47, 20.05]], "relaxed_positions_A": [[-7.91, 11.08, 6.98], [-9.49, 9.49, 6.76], [-9.49, 9.49, 9.1], [-7.91, 11.07, 9.04], [-7.91, 11.08, 11.29], [-9.49, 9.49, 11.29], [-9.49, 9.49, 13.55], [-7.91, 11.07, 13.51], [-7.9, 11.06, 15.75], [-9.5, 9.5, 15.74], [-9.51, 9.5, 17.88], [-7.93, 11.09, 18.01], [-4.74, 7.91, 6.98], [-6.32, 6.33, 6.76], [-6.33, 6.33, 9.1], [-4.74, 7.91, 9.04], [-4.75, 7.91, 11.29], [-6.33, 6.33, 11.29], [-6.33, 6.33, 13.57], [-4.75, 7.91, 13.55], [-4.76, 7.92, 15.7], [-6.32, 6.32, 15.79], [-6.31, 6.31, 17.95], [-4.62, 7.79, 18.8], [-7.91, 7.91, 6.98], [-6.32, 9.49, 6.76], [-6.33, 9.49, 9.1], [-7.91, 7.91, 9.04], [-7.91, 7.91, 11.29], [-6.33, 9.49, 11.29], [-6.34, 9.5, 13.56], [-7.91, 7.91, 13.52], [-7.87, 7.87, 15.8], [-6.33, 9.49, 15.81], [-6.4, 9.56, 18.06], [-7.92, 7.92, 17.96], [-1.58, 4.75, 6.98], [-3.16, 3.16, 6.76], [-3.16, 3.16, 9.1], [-1.58, 4.75, 9.04], [-1.58, 4.75, 11.29], [-3.16, 3.16, 11.29], [-3.18, 3.18, 13.59], [-1.58, 4.75, 13.55], [-1.56, 4.72, 15.71], [-3.17, 3.17, 15.79], [-3.17, 3.18, 17.96], [-1.61, 4.77, 18.83], [-4.74, 4.75, 6.98], [-3.16, 6.33, 6.76], [-3.16, 6.33, 9.1], [-4.74, 4.75, 9.04], [-4.75, 4.75, 11.29], [-3.16, 6.33, 11.29], [-3.16, 6.33, 13.58], [-4.75, 4.75, 13.53], [-4.75, 4.75, 15.82], [-3.16, 6.32, 15.8], [-3.11, 6.28, 17.97], [-4.76, 4.76, 18.08], [-11.07, 11.08, 6.98], [-12.65, 9.49, 6.76], [-12.66, 9.49, 9.1], [-11.07, 11.07, 9.04], [1.58, 1.58, 11.29], [-12.66, 9.49, 11.29], [-12.64, 9.48, 13.57], [-11.07, 11.07, 13.52], [1.53, 1.64, 15.79], [-12.67, 9.5, 15.79], [0.01, -0.01, 17.98], [1.57, 1.6, 17.99], [-1.58, 1.58, 6.98], [0.0, 3.16, 6.76], [0.0, 3.16, 9.1], [-1.58, 1.58, 9.04], [-1.58, 1.58, 11.29], [0.0, 3.16, 11.29], [0.01, 3.15, 13.57], [-1.58, 1.58, 13.55], [-1.59, 1.59, 15.71], [-0.01, 3.18, 15.8], [-0.02, 3.19, 17.97], [-1.61, 1.61, 18.81], [-9.5, 11.09, 29.28], [-10.76, 10.77, 27.45], [-9.5, 11.09, 25.67], [-10.77, 10.77, 23.84], [-9.52, 11.08, 22.11], [-10.8, 10.81, 19.81], [-7.32, 10.5, 29.28], [-8.58, 10.17, 27.45], [-7.32, 10.5, 25.67], [-8.58, 10.17, 23.88], [-7.35, 10.53, 22.11], [-8.6, 10.2, 20.26], [-11.08, 9.51, 29.28], [-9.18, 12.35, 27.45], [-11.08, 9.51, 25.67], [-9.19, 12.36, 23.91], [-11.08, 9.52, 22.11], [-9.2, 12.37, 20.5], [-8.91, 8.91, 29.28], [-10.16, 8.59, 27.45], [-8.9, 8.91, 25.67], [-10.17, 8.59, 23.88], [-8.88, 8.89, 22.04], [-10.19, 8.62, 20.27], [-6.73, 8.32, 29.28], [-7.99, 8.0, 27.45], [-6.73, 8.32, 25.67], [-7.98, 7.99, 23.83], [-6.72, 8.31, 22.08], [-8.03, 8.04, 19.77], [-4.56, 7.73, 29.28], [-5.81, 7.4, 27.45], [-4.55, 7.73, 25.67], [-5.79, 7.38, 23.85], [-4.55, 7.72, 22.07], [-5.86, 7.51, 20.16], [-2.38, 7.13, 29.28], [-3.64, 6.81, 27.45], [-2.38, 7.13, 25.67], [-3.62, 6.79, 23.85], [-2.37, 7.11, 21.96], [-3.74, 6.9, 20.29], [-8.31, 6.74, 29.28], [-6.41, 9.58, 27.45], [-8.31, 6.74, 25.67], [-6.4, 9.57, 23.91], [-8.3, 6.72, 22.08], [-6.48, 9.65, 20.51], [-6.14, 6.15, 29.28], [-7.4, 5.82, 27.45], [-6.13, 6.14, 25.67], [-7.38, 5.8, 23.85], [-6.11, 6.11, 21.94], [-7.51, 5.86, 20.16], [-3.96, 5.55, 29.28], [-5.22, 5.23, 27.45], [-3.96, 5.55, 25.67], [-5.21, 5.22, 23.78], [-3.94, 5.54, 21.96], [-5.09, 5.09, 19.9], [-1.79, 4.96, 29.28], [-3.04, 4.63, 27.45], [-1.78, 4.96, 25.67], [-3.04, 4.63, 23.86], [-1.78, 4.95, 22.09], [-2.94, 4.6, 20.18], [0.39, 4.37, 29.28], [-0.87, 4.04, 27.45], [0.39, 4.36, 25.67], [-0.87, 4.04, 23.86], [0.39, 4.36, 22.08], [-0.84, 4.01, 20.33], [-3.37, 3.38, 29.28], [-1.46, 6.22, 27.45], [-3.37, 3.38, 25.67], [-1.46, 6.21, 23.86], [-3.35, 3.36, 22.03], [-1.43, 6.1, 20.17], [-1.19, 2.78, 29.28], [-2.45, 2.46, 27.45], [-1.19, 2.78, 25.67], [-2.46, 2.47, 23.86], [-1.19, 2.78, 22.08], [-2.36, 2.37, 20.3], [0.98, 2.19, 29.28], [-0.28, 1.87, 27.45], [0.99, 2.19, 25.67], [-0.28, 1.87, 23.87], [0.99, 2.18, 21.99], [-0.32, 1.82, 20.18], [-0.6, 0.61, 29.28], [1.31, 3.45, 27.45], [-0.6, 0.61, 25.67], [1.3, 3.45, 23.87], [-0.63, 0.63, 22.11], [1.35, 3.48, 20.18]], "largest_force_eV_per_A": 0.063}, "run_times": ["structure search with the learned potential PET-MAD and D3 (180 atoms): 320 s on 16 vCPUs (AMD EPYC).", "r²SCAN+rVV10 relaxation of a slab in our DFT code, 3 runs (84 to 180 atoms): 58 to 491 s each on 16 vCPUs (AMD EPYC).", "r²SCAN+rVV10 single point of a slab in our DFT code, 3 runs (84 to 180 atoms): 29 to 238 s each on 16 vCPUs (AMD EPYC)."]}